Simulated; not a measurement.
{"formula": "Na2ThF6", "space_group": "P321", "property": "Pockels effect", "method": {"name": "r²SCAN perturbation theory for χ⁽²⁾, the Raman tensors, the Born charges and the vibrations at Γ, in a clamped cell at 0 K and at low optical frequency", "program": "The DFT code, with our own scripts for combining those by Veithen, Gonze and Ghosez's formula", "known_error": "In our tests on ten bulk crystals with gaps over 1.5 eV in r²SCAN, a main entry was typically 16% from the measured one and 0.6 to 1.3 times it, but three or four times off against films of AlN and GaN, and other entries were rougher."}, "notes": ["r is in Voigt's notation, with x along a and z along c. Symmetry gives the entries that aren't listed, and all change sign in the inverted crystal.", "Each largest value is over all polarisations of the light and directions of the field. The field's sense, which isn't given, is the one that makes r positive, and its parts' signs follow that.", "A field E changes the refractive index n by −n³rE/2.", "The tests that give the known error had no compound of Th.", "The values leave out spin–orbit coupling.", "The remaining notes are on the crystal's structure and ground state.", "The gap of a halide in r²SCAN is typically 25 to 35% too narrow, by our tests.", "With spin–orbit coupling a gap in r²SCAN is usually too narrow, so it needn't be nearer the real one than the gap without."], "values": {"largest_r_pm_per_V": 0.87, "largest_n3r_pm_per_V": 2.91, "largest_n3r_over_the_permittivity_along_the_field_pm_per_V": 0.45, "of_the_largest_r": {"light_polarised": "at θ = 80° from z and φ = 30° from x", "field": "along b", "electrons_part_pm_per_V": 0.29, "ions_part_pm_per_V": 0.58, "clamped_permittivity_along_the_field": 6.52, "vibrations_that_give_most": [{"frequency_cm-1": 146, "part_pm_per_V": 0.66, "kinetic_energy": "87% on F and 12% on Na"}, {"frequency_cm-1": 272, "part_pm_per_V": -0.32, "kinetic_energy": "82% on F and 12% on Th"}, {"frequency_cm-1": 367, "part_pm_per_V": -0.28, "kinetic_energy": "95% on F"}]}, "r_pm_per_V": {"r11": 0.84, "r41": 0.15}, "electrons_parts_pm_per_V": {"r11": 0.3, "r41": 0.0}, "ions_parts_pm_per_V": {"r11": 0.54, "r41": 0.15}, "refractive_indices_for_light_polarised": {"across c": 1.496, "along c": 1.543}}, "structure": {"cell": {"a": 5.946, "c": 3.838}, "sites": [["Na", "2d", "1/3", "2/3", 0.4111], ["Th", "1a", 0, 0, 0], ["F", "3e", 0.618, 0, 0], ["F", "3f", 0.2536, 0, 0.5]], "relaxed_in": "r²SCAN", "starting_structure": "a calculated one from the Materials Project"}, "ground_state": {"method": "r²SCAN", "program": "dft", "energy_above_hull_meV_per_atom": 0, "magnetic_order": "none"}, "notes_on_the_results": {"notes": ["The electrons' response keeps r²SCAN's own gap, which is about 7.4 eV on its k-mesh, though a mesh can miss the band edges. The cell is clamped, as above its acoustic resonances, so the part that a piezoelectric strain adds is left out.", "The product n³r is largest for about the same light and field as r.", "The ratio of n³r to the clamped permittivity along the field is largest for about the same light and field as r."]}, "run_times": {"this_property": ["r²SCAN DFPT Raman tensors and χ⁽²⁾ with their ground state (9 atoms, 36 k-points, 45-point k-mesh for the density and further k-points of its own for the field's response): 19 s on 16 vCPUs (AMD EPYC).", "r²SCAN DFPT Γ-point phonons, permittivity and Born charges with their ground state (9 atoms, 96 k-points, further k-points of its own for the field's response): 16 s on 16 vCPUs (AMD EPYC).", "Together these used 9.3 vCPU-minutes."]}}